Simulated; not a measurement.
{"formula": "Ba2FeInO5", "space_group": "Imma", "property": "electronic permittivity and Born charges", "method": {"name": "HSE06 perturbation theory, with the ions held, on the structure from r²SCAN+U (U = 2.5 eV on Fe), in its magnetic order", "program": "dft", "known_error": "In our tests of HSE06 on 15 magnetic insulators, beside four in which it gave no value or didn't finish, the electronic permittivity was typically 6% from the measured one, and no crystal's mean error was much over 10%, except in two compounds of Eu, whose values were 20 and 51% too high."}, "notes": ["The indices and the reflectance, at normal incidence, hold well below the gap and above the vibrations, and the polarisability is by Clausius and Mossotti's relation. A single permittivity is a mean over directions, and the single index and the reflectance follow from the mean electronic permittivity. The principal indices are listed lowest first, and the birefringence is their spread.", "Tensors have x along a and y in the plane of a and b, and a Born tensor is that of the atom at its site's listed position, with a row for each direction of the field. An element's sites are numbered in the structure's order.", "The structure's stability wasn't tested in HSE06.", "The remaining notes are on the crystal's structure and ground state.", "In our tests on oxides, the gap in r²SCAN with a U missed measured ones by 0.5 eV on average, and was about as often too wide as too narrow.", "r²SCAN+U can choose the wrong magnetic order, or give one to a crystal that really has none."], "structure": {"cell": {"a": 5.956, "b": 15.681, "c": 6.125}, "sites": [["Ba", "8h", 0, 0.1183, 0.5043], ["Fe", "4e", 0, 0.25, 0.0613], ["In", "4a", 0, 0, 0], ["O", "4c", 0.25, 0.25, 0.25], ["O", "8g", 0.25, 0.0124, 0.25], ["O", "8h", 0, 0.1436, 0.9293]], "relaxed_in": "r²SCAN+U (U = 2.5 eV on Fe)", "starting_structure": "a guess, made by putting other elements into another crystal's structure, and relaxing or resizing it with learned potentials"}, "values": {"electronic_permittivity": 4.07, "refractive_index": 2.02, "principal_refractive_indices": [2.002, 2.017, 2.032], "birefringence": 0.029, "reflectance_below_the_gap": 0.114, "electronic_polarisability_Å3_per_formula_unit": 17.3, "electronic_permittivity_tensor": [[4.07, 0, 0], [0, 4.13, 0], [0, 0, 4.01]], "born_charges_e": [{"site": "Ba", "mean": 2.71, "tensor": [[2.69, 0, 0], [0, 2.48, 0.12], [0, -0.03, 2.96]]}, {"site": "Fe", "mean": 2.81, "tensor": [[2.7, 0, 0], [0, 3.52, 0], [0, 0, 2.21]]}, {"site": "In", "mean": 3.56, "tensor": [[3.5, 0, 0], [0, 3.64, -0.19], [0, 0.45, 3.55]]}, {"site": "O1", "mean": -2.14, "tensor": [[-3.0, 0, -1.07], [0, -1.51, 0], [-0.66, 0, -1.92]]}, {"site": "O2", "mean": -2.45, "tensor": [[-2.59, 0, -0.25], [0, -2.08, 0], [-0.23, 0, -2.68]]}, {"site": "O3", "mean": -2.38, "tensor": [[-1.7, 0, 0], [0, -3.23, -0.62], [0, -0.75, -2.2]]}]}, "ground_state": {"method": "r²SCAN+U", "program": "dft", "energy_above_hull_meV_per_atom": 0, "magnetic_order": "antiferromagnetic"}, "notes_on_the_results": {"notes": ["The remaining notes are on the crystal's structure and ground state.", "The crystal's relaxation began in space group Ima2 with 18 atoms in the primitive cell, and ended within 0.03 Å of the higher symmetry of space group Imma."]}, "run_times": {"this_property": ["HSE06 single point (36 atoms, 8 k-points, spin-polarised): 43 s on 16 vCPUs (AMD EPYC).", "HSE06 DFPT permittivity and Born charges with their ground state (36 atoms, 8 k-points, further k-points of its own for the field's response, spin-polarised): 13 min on 32 vCPUs (AMD EPYC).", "Together these used 7.2 vCPU-hours."]}}